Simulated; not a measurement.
{"formula": "CsK2Fe3(P2O7)2Cl", "space_group": "P-1", "property": "electronic permittivity and Born charges", "method": {"name": "HSE06 perturbation theory, with the ions held, on the structure from r²SCAN+U (U = 2.5 eV on Fe), in its magnetic order", "program": "dft", "known_error": "In our tests of HSE06 on 15 magnetic insulators, beside four in which it gave no value or didn't finish, the electronic permittivity was typically 6% from the measured one, and no crystal's mean error was much over 10%, except in two compounds of Eu, whose values were 20 and 51% too high."}, "notes": ["The indices and the reflectance, at normal incidence, hold well below the gap and above the vibrations, and the polarisability is by Clausius and Mossotti's relation. A single permittivity is a mean over directions, and the single index and the reflectance follow from the mean electronic permittivity. The principal indices are listed lowest first, and the birefringence is their spread.", "Tensors have x along a and y in the plane of a and b, and a Born tensor is that of the atom at its site's listed position, with a row for each direction of the field. An element's sites are numbered in the structure's order.", "The structure's stability wasn't tested in HSE06.", "The remaining notes are on the crystal's structure and ground state.", "In our tests on oxides, the gap in r²SCAN with a U missed measured ones by 0.5 eV on average, and was about as often too wide as too narrow.", "r²SCAN+U can choose the wrong magnetic order, or give one to a crystal that really has none."], "structure": {"cell": {"a": 5.331, "b": 7.61, "c": 9.647, "alpha": 79.94, "beta": 76.11, "gamma": 89.6}, "sites": [["Cs", "1a", 0, 0, 0], ["K", "2i", 0.1472, 0.5907, 0.6699], ["Fe", "1e", 0.5, 0.5, 0], ["Fe", "2i", 0.1714, 0.1093, 0.588], ["P", "2i", 0.3671, 0.7107, 0.2988], ["P", "2i", 0.4152, 0.0936, 0.2513], ["O", "2i", 0.0844, 0.6986, 0.3836], ["O", "2i", 0.1713, 0.0866, 0.3763], ["O", "2i", 0.3397, 0.9089, 0.6925], ["O", "2i", 0.4067, 0.9054, 0.1931], ["O", "2i", 0.4192, 0.2315, 0.1203], ["O", "2i", 0.425, 0.5752, 0.2], ["O", "2i", 0.4513, 0.2916, 0.6017], ["Cl", "1c", 0, 0.5, 0]], "relaxed_in": "r²SCAN+U (U = 2.5 eV on Fe)", "starting_structure": "a measured one from the Crystallography Open Database"}, "values": {"electronic_permittivity": 2.63, "refractive_index": 1.62, "principal_refractive_indices": [1.601, 1.615, 1.652], "birefringence": 0.052, "reflectance_below_the_gap": 0.056, "electronic_polarisability_Å3_per_formula_unit": 31.5, "electronic_permittivity_tensor": [[2.73, -0.01, -0.02], [-0.01, 2.58, 0.02], [-0.02, 0.02, 2.6]], "born_charges_e": [{"site": "Cs", "mean": 1.35, "tensor": [[1.48, 0.01, -0.04], [0.01, 1.26, 0.1], [0.01, 0.15, 1.32]]}, {"site": "K", "mean": 1.22, "tensor": [[1.13, 0.03, 0.01], [0.02, 1.3, -0.05], [0, -0.06, 1.22]]}, {"site": "Fe1", "mean": 2.61, "tensor": [[2.42, 0, 0], [0.09, 2.63, 0.41], [0, -0.1, 2.77]]}, {"site": "Fe2", "mean": 2.26, "tensor": [[2.79, -0.2, 0.16], [-0.01, 2.11, 0.09], [0.14, 0.15, 1.88]]}, {"site": "P1", "mean": 3.49, "tensor": [[3.67, 0.05, -0.01], [-0.08, 3.69, 0.3], [-0.17, 0.58, 3.09]]}, {"site": "P2", "mean": 3.45, "tensor": [[3.51, 0.01, -0.09], [-0.28, 3.3, -0.31], [-0.17, -0.27, 3.53]]}, {"site": "O1", "mean": -1.71, "tensor": [[-2.36, 0.43, 0.49], [0.27, -1.46, -0.13], [0.56, -0.25, -1.31]]}, {"site": "O2", "mean": -1.71, "tensor": [[-1.81, -0.1, 0.58], [0, -1.19, -0.2], [0.54, -0.15, -2.14]]}, {"site": "O3", "mean": -1.67, "tensor": [[-2.31, 0.24, -0.5], [0.2, -1.3, 0.17], [-0.41, 0.12, -1.38]]}, {"site": "O4", "mean": -1.73, "tensor": [[-1.16, -0.16, -0.03], [-0.07, -2.7, 0.27], [0, 0.11, -1.32]]}, {"site": "O5", "mean": -1.62, "tensor": [[-1.17, 0.07, -0.11], [0.13, -1.8, 0.79], [-0.14, 0.7, -1.9]]}, {"site": "O6", "mean": -1.73, "tensor": [[-1.21, 0.04, 0.03], [0.04, -2.06, -1.04], [0.03, -0.85, -1.91]]}, {"site": "O7", "mean": -1.64, "tensor": [[-2.2, -0.39, -0.52], [-0.27, -1.38, -0.11], [-0.39, -0.11, -1.34]]}, {"site": "Cl", "mean": -1.18, "tensor": [[-1.67, -0.04, 0.01], [-0.01, -0.92, -0.06], [0, 0, -0.93]]}]}, "ground_state": {"method": "r²SCAN+U", "program": "dft", "energy_above_hull_meV_per_atom": 0, "magnetic_order": "antiferromagnetic"}, "run_times": {"this_property": ["HSE06 single point (50 atoms, 6 k-points, spin-polarised): 41 min on 16 vCPUs (Intel Xeon).", "HSE06 DFPT permittivity and Born charges with their ground state (50 atoms, 6 k-points, further k-points of its own for the field's response, spin-polarised): 20 min on 32 vCPUs (Intel Xeon).", "Together these used 22 vCPU-hours."]}}